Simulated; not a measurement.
{"formula": "PbS", "space_group": "Fm-3m", "property": "point defect", "of": {"defect": "interstitial Ta"}, "method": {"name": "HSE06 supercell at one k-point, with the atoms relaxed from where r²SCAN+rVV10 left them after a search in PBEsol, and corrected for its size, with r²SCAN+rVV10's changes of energy in a larger supercell of 128 atoms", "program": "VASP 6.6.1, with our DFT code for the band gap and the permittivities, and pydefect 0.10.1 for the correction", "known_error": "Twelve levels of V to Ni in five semiconductors, none an oxide or halide, lay 0.2 eV too near the valence band on average and up to 0.75; those tests had no larger supercell, no relaxation in the hybrid and no 4d or 5d guest. This method failed a later check on impurities in Ge, which was that check's only host with a gap under 1 eV. It missed 9 of 19 measured levels, and we allowed at most a fifth. With each missed one put at a band edge, it was off by 31% of the gap on average, and a guess of mid-gap by 24%. That leaves out 11 more, which it hadn't settled or hadn't been run for."}, "notes": ["Each charge's spin was chosen at a k-point that splits degenerate levels, and in PBEsol unless another came close there, so a higher one may be the true one. Only its likeliest places were calculated, so a lower one may have been missed. Only the nearest neighbours are listed, so longer bonds may be left out.", "A shallow level's depth isn't the hybrid's own, since the model takes its mass and permittivity from the study in r²SCAN.", "Spin–orbit coupling is left out, though it is strong in the 5d shell of Ta, so any level or spin that involves that shell is less sure.", "The remaining notes are on the crystal's structure and ground state.", "The ground state's two gaps alone don't show whether spin–orbit coupling has inverted the bands.", "Without spin–orbit coupling, the gap in r²SCAN+rVV10 of a compound of Pb, Bi or Po can be far wider than the real one, as it is in PbTe and Bi₂Te₃.", "With spin–orbit coupling a gap in r²SCAN+rVV10 is usually too narrow, unless the bands are inverted, so it needn't be nearer the real one than the gap without."], "values": {"host_band_gap_eV": 0.81, "stable_charges": [5, 4, 3, 2, 1, 0], "further_charges_may_be_stable": true, "transition_levels": [{"charges": "+5/+4", "above_valence_band_eV": 0.78, "below_conduction_band_eV": 0.03, "kind": "shallow donor"}, {"charges": "+4/+3", "above_valence_band_eV": 0.79, "below_conduction_band_eV": 0.02, "kind": "shallow donor"}, {"charges": "+3/+2", "above_valence_band_eV": 0.81, "below_conduction_band_eV": 0.0, "kind": "shallow donor"}, {"charges": "+2/+1", "above_valence_band_eV": 0.81, "below_conduction_band_eV": 0.0, "kind": "shallow donor"}, {"charges": "+1/0", "above_valence_band_eV": 0.81, "below_conduction_band_eV": 0.0, "kind": "shallow donor"}]}, "structure": {"cell": {"a": 5.941}, "sites": [["Pb", "4a", 0, 0, 0], ["S", "4b", 0.5, 0.5, 0.5]], "relaxed_in": "r²SCAN+rVV10", "starting_structure": "a measured one from the Crystallography Open Database"}, "ground_state": {"method": "r²SCAN+rVV10", "program": "our DFT code", "energy_above_hull_meV_per_atom": 0, "magnetic_order": "none"}, "notes_on_the_results": {"notes": ["Charges from +5 to +1 were calculated, in a supercell of 54 atoms whose images lie 12.6 Å apart. There, at one mean-value k-point, away from Γ, VASP relaxed twelve defect structures with PBEsol, and then, with r²SCAN+rVV10, the best at each charge that the defect held. A relaxation stops, often at its first step in the second functional, once it is predicted to gain under 4 meV more in the first or 8 meV in the second, and that gain is counted. One that runs out of steps may have up to 50 meV left. The size correction (after Kumagai and Oba) uses a static permittivity of over 200.", "VASP then relaxed the perfect cell and five of the defect's structures in HSE06, on the same lattice but without dispersion forces. The perfect cell's atoms hardly moved. The valence-band top is the perfect cell's highest level, moved by r²SCAN's step from its k-point to the true top, and the gap of 0.8 eV is HSE06's by our DFT code. These values leave out spin–orbit coupling, which narrows the ground state's gap by 0.48 eV.", "With r²SCAN+rVV10, VASP also relaxed the states that are stable or nearly so in a larger supercell, of 128 atoms whose images lie 16.8 Å apart, and corrected them likewise. That changed their energies by −0.10 eV at +5, 0.00 eV at +4, +0.20 eV at +3, +0.32 eV at +2 and +0.44 eV at +1. HSE06 wasn't run in that cell, and its energies at those charges are given the same changes.", "As the Fermi level rises through the gap, the defect's charge goes from +5 to +4, then +3, then +2, then +1, then 0. (+5/+4) is shallow: no deeper state of its electron was found, and a hydrogen-like model with a calculated band mass of 0.19 free-electron masses binds it by roughly 0.025 eV. (+4/+3) is shallow: no deeper state of its electron was found, and a hydrogen-like model with a calculated band mass of 0.19 free-electron masses binds it by roughly 0.016 eV. (+3/+2) is shallow: no deeper state of its electron was found, and a hydrogen-like model with a calculated band mass of 0.19 free-electron masses binds it by under 0.01 eV. (+2/+1) is shallow: no deeper state of its electron was found, and a hydrogen-like model with a calculated band mass of 0.19 free-electron masses binds it by under 0.01 eV. (+1/0) is shallow: no supercell had that charge, and a hydrogen-like model with a calculated band mass of 0.19 free-electron masses binds it by under 0.01 eV. No negative state was found to be stable in the gap.", "Counting from the valence-band top, the study from r²SCAN+rVV10's energies, in the same gap, has (+5/+4) shallow, about 0.025 eV from the conduction-band bottom by a hydrogen-like model; (+4/+3) shallow, about 0.016 eV from the conduction-band bottom by a hydrogen-like model; (+3/+2) shallow, under 0.01 eV from the conduction-band bottom by a hydrogen-like model; (+2/+1) shallow, under 0.01 eV from the conduction-band bottom by a hydrogen-like model; (+1/0) shallow, under 0.01 eV from the conduction-band bottom by a hydrogen-like model.", "At a charge of +5, it has 4 S at 2.30 Å.", "At a charge of +1 it can rearrange, but the best such structure that was found misses being stable by 0.76 eV where it comes nearest: it has 4 S at 2.26 to 2.59 Å, and one Pb atom has moved 0.9 Å away from it.", "The defect's own relaxation in HSE06 gained 0.03 eV at +5, 0.03 eV at +4, 0.03 eV at +3, 0.06 eV at +2 and 0.02 eV at +1.", "Where Ta has a partly filled d or f shell, its levels are less sure, since its starting structures and spins come from semilocal functionals, and a hybrid too can misplace such a shell. No run was made at a charge of 0, so a deeper state there isn't ruled out. No run was made at a negative charge, since the search stops where PBEsol shows no level of the defect's own for more electrons, so such a state isn't ruled out. At a charge of +5 the correction for the cell's size is 1.1 eV. It takes the charge as a point, and hasn't been tested here at so high a charge, so what rests on that state is less sure than usual.", "The functionals r²SCAN+rVV10, HSE06 and DD-RSH-CAM agree that this defect can turn positive (a donor level), and that it is stable at a charge of +5, +4, +3, +2, +1 and 0. A level counts here however deep it is, and needn't dope the crystal. Further charges may be stable in each. Of the levels that can be compared, (+4/+3) differs most: r²SCAN+rVV10, HSE06 and DD-RSH-CAM make it shallow by the same hydrogen-like model, and differ by 2% of the gap. These results aren't independent: each hybrid starts from r²SCAN+rVV10's structures and spins and tries no other charge, and r²SCAN+rVV10 takes HSE06's band edges.", "Across a series of dopants between the atoms in this crystal, r²SCAN+rVV10 and HSE06 mostly agree on the trend of the levels that both give as values. Among 5 dopants, 10 pairs of those levels have the same charges and lie at least 5% of the gap apart in some functional, and both put 9 of these pairs in the same order. That leaves out any level that one of them doesn't settle, on which they may agree less. DD-RSH-CAM has too few of those levels to be compared."]}, "run_times": {"this_property": ["Our DFT code, r²SCAN single point, 2 runs (2 atoms): 3 s (6×6×6 k-mesh) and 3 s (9×9×9 k-mesh) on 4 vCPUs.", "Our DFT code, r²SCAN single point with band energies, 3 runs (2 atoms): from 2 s (432 k-points, bands at 12 k-points) to 4 s (7×7×7 k-mesh, bands at 4 k-points) on 4 vCPUs (AMD EPYC), summing to 10 s.", "Our DFT code, HSE06 single point with band energies (2 atoms, 7×7×7 k-mesh, bands at 1 k-point): 10 s on 16 vCPUs (AMD EPYC).", "Our DFT code, r²SCAN DFPT Γ-point phonons, permittivity and Born charges with their ground state (2 atoms, 9×9×9 k-mesh, further k-points of its own for the field's response): 24 s on 4 vCPUs (AMD EPYC).", "Our DFT code, r²SCAN DFPT Γ-point phonons with their ground state (2 atoms, 14×14×14 k-mesh): 8 s on 16 vCPUs (AMD EPYC).", "pydefect, finite-size charge corrections, 29 runs: 2 to 3 s each on 4 vCPUs, summing to 66 s.", "Its runs, timed or not, include those on the perfect crystal, and the semilocal search for the defect's structures."]}}